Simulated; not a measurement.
{"guest": "C", "face": "NiSi(111)", "about": "C in place of Ni, from the face inwards. That bears on whether it gathers at the face of a growing film of NiSi, or is buried in it. The face was cut from the crystal with a = 5.16, b = 3.36, c = 5.60 Å, with Ni and Si outermost.", "method": "Plane-wave PAW DFT in VASP 6.6.1, with its usual datasets at 450 eV. rev-vdW-DF2 made the structures, from the proposals of the learned potential PET-MAD. RPBE, BEEF-vdW and r²SCAN+rVV10 are single points on those, with all lengths scaled to each one's own lattice. The face is an ideal one, in a small cell with no other defect, and energies are electronic unless they say otherwise. The slab is Ni36Si40, 10.7 Å thick with its lowest 26 atoms held, in a cell of 0.77 nm² by 24.3 Å. Its k-mesh is 2×3 shifted for structures and 4×5 shifted for energies, which are extrapolated from a Gaussian smearing of 0.2 eV, and have a dipole correction. The slab's runs have no spin, and each state was tested for a magnet from one start in rev-vdW-DF2. As the clean slab relaxed, an atom moved by 0.33 Å from the ideal cut. Against rev-vdW-DF2's, lengths are +1.0% in RPBE, +0.5% in BEEF-vdW, -0.8% in r²SCAN+rVV10. The guest is counted from CH4 less 2 H2, in the gas, and the atom that it replaces from ferromagnetic solid Ni, which needn't be in equilibrium with this compound.", "search": "One Ni atom was replaced in each of 4 of its planes. At each site, PET-MAD relaxed 32 starts up to 1.5 Å off the site, and DFT the lowest one or two that stayed within 2.4 Å of it and left the other atoms on theirs. Any structure in which whole planes of the film had slid was set aside, even if lower, since these values are for the unfaulted film. The guest may be lower between the atoms, on top of the face, or where a neighbour has filled the site, none of which is sought here, and nor is any barrier.", "known_errors": ["Our check against measurements, mostly quoted ones, had only lone atoms in pure metals, with no halogen and only two on a lattice site. It added the interstitials' zero-point energies. For the deepest H's energy against the enthalpy of solution in the bulk, in 14 cases (H), rev-vdW-DF2 was off by a mean 0.11 eV (24% of their mean size), and by 21% in the changes between them, which met our mark. The first figure is 42% in RPBE, 52% in BEEF-vdW and 23% in r²SCAN+rVV10. For the face's state against the deepest, beside the enthalpy of segregation, in 15 cases (C, S, Si and H), rev-vdW-DF2 was off by a mean 0.29 eV (23% of their mean size), and by 56% in the changes between them, which missed our mark. The first figure is 25% in RPBE, 25% in BEEF-vdW and 30% in r²SCAN+rVV10. Those on a lattice site were off by 0.70 eV (50%) and 0.75 eV (79%), against measurements that we had marked beforehand as weak.", "In random samples, the differences between a case's states and tops moved by a mean 0.01 eV (1% of their mean size) and at most 0.10 eV, in 174 cases, with two more k-points each way in rev-vdW-DF2. Lone atoms' formation energies then moved by a mean 0.01 eV (1% of their mean size) and at most 0.14 eV, in 171 cases. The Bader charges' grid wasn't tested.", "Our DFT code, a second code with its own datasets, differed on the energies between states and tops by a mean 0.02 eV (1% of their mean size) and at most 0.14 eV, in 122 cases, and in r²SCAN+rVV10 by a mean 0.02 eV (1% of their mean size) and at most 0.15 eV, in 122 cases. It didn't repeat the formation energies.", "On lattice sites, a larger slab moved those differences in rev-vdW-DF2 by a mean 0.11 eV (13% of their mean size) and at most 0.53 eV, in 18 cases, and the formation energies by a mean 0.09 eV (5% of their mean size) and at most 0.59 eV, in 20 cases.", "Between the atoms, a larger slab moved those differences in rev-vdW-DF2 by a mean 0.08 eV (4% of their mean size) and at most 0.37 eV, in 9 cases, and the formation energies by a mean 0.05 eV (4% of their mean size) and at most 0.20 eV, in 9 cases.", "With three times the starts, on the same potential, 1 of 119 states and 1 of 15 tops were new or over 0.05 eV lower."], "sites": [{"site_under_the_outermost_atoms_Å": 0.3, "the_guest_lies": "beside or over the vacancy, rather than in it", "formation_energy_eV": {"rev-vdW-DF2": 3.21, "RPBE": 3.54, "BEEF-vdW": 3.25, "r²SCAN+rVV10": 3.44, "range": "0.33 eV, 10% of their mean size", "signs": "agree"}, "energy_over_that_at_4.0_Å_eV": {"rev-vdW-DF2": -0.74, "RPBE": -0.83, "BEEF-vdW": -0.9, "r²SCAN+rVV10": -0.77, "range": "0.16 eV, 20% of their mean size", "signs": "agree"}, "in_rev-vdW-DF2": {"move_off_the_site_Å": 1.1, "height_over_the_clean_face's_outermost_atoms_Å": -0.3, "nearest_neighbours_Å": {"Si": [1.87, 1.88, 1.9, 2.08]}, "bader_charge_e": -2.37, "largest_move_of_a_film_atom_Å": 0.66, "it_and_its_neighbours_Å": "C 0.00 0.00 -0.30; Si 1.73 0.69 -0.14; Si -1.83 0.45 -0.39; Si 0.76 -1.72 -0.59; Si 0.05 0.72 -2.24"}}, {"site_under_the_outermost_atoms_Å": 0.5, "the_guest_lies": "beside or over the vacancy, rather than in it", "formation_energy_eV": {"rev-vdW-DF2": 3.21, "RPBE": 3.48, "BEEF-vdW": 3.18, "r²SCAN+rVV10": 3.37, "range": "0.30 eV, 9% of their mean size", "signs": "agree"}, "energy_over_that_at_4.0_Å_eV": {"rev-vdW-DF2": -0.74, "RPBE": -0.89, "BEEF-vdW": -0.97, "r²SCAN+rVV10": -0.83, "range": "0.23 eV, 27% of their mean size", "signs": "agree"}, "in_rev-vdW-DF2": {"move_off_the_site_Å": 1.49, "height_over_the_clean_face's_outermost_atoms_Å": 0.33, "nearest_neighbours_Å": {"Si": [1.8, 1.83, 1.85]}, "bader_charge_e": -2.28, "largest_move_of_a_film_atom_Å": 0.86, "it_and_its_neighbours_Å": "C 0.00 0.00 0.33; Si 0.37 1.68 -0.20; Si -1.70 0.05 -0.33; Si 0.93 -1.54 -0.12"}}, {"site_under_the_outermost_atoms_Å": 1.7, "the_guest_lies": "beside or over the vacancy, rather than in it", "formation_energy_eV": {"rev-vdW-DF2": 3.57, "RPBE": 3.83, "BEEF-vdW": 3.61, "r²SCAN+rVV10": 3.77, "range": "0.26 eV, 7% of their mean size", "signs": "agree"}, "energy_over_that_at_4.0_Å_eV": {"rev-vdW-DF2": -0.38, "RPBE": -0.54, "BEEF-vdW": -0.54, "r²SCAN+rVV10": -0.43, "range": "0.16 eV, 34% of their mean size", "signs": "agree"}, "in_rev-vdW-DF2": {"move_off_the_site_Å": 2.07, "height_over_the_clean_face's_outermost_atoms_Å": 0.31, "nearest_neighbours_Å": {"Si": [1.8, 1.82, 1.85]}, "bader_charge_e": -2.26, "largest_move_of_a_film_atom_Å": 0.6, "it_and_its_neighbours_Å": "C 0.00 0.00 0.31; Si 1.02 1.41 -0.16; Si -1.69 0.12 -0.35; Si 0.36 -1.69 -0.36"}}, {"site_under_the_outermost_atoms_Å": 4.0, "the_guest_lies": "beside or over the vacancy, rather than in it", "formation_energy_eV": {"rev-vdW-DF2": 3.95, "RPBE": 4.37, "BEEF-vdW": 4.15, "r²SCAN+rVV10": 4.2, "range": "0.42 eV, 10% of their mean size", "signs": "agree"}, "in_rev-vdW-DF2": {"move_off_the_site_Å": 0.96, "height_over_the_clean_face's_outermost_atoms_Å": -3.77, "nearest_neighbours_Å": {"Si": [1.89, 1.9, 1.92, 2.16], "Ni": [2.01]}, "bader_charge_e": -2.3, "largest_move_of_a_film_atom_Å": 0.6, "it_and_its_neighbours_Å": "C 0.00 0.00 -3.77; Si -1.23 1.06 -2.79; Si 1.41 -0.65 -2.68; Si -0.87 -0.79 -5.29; Ni -0.88 -1.62 -2.97; Si 1.59 0.07 -5.22"}}], "run_times": ["rev-vdW-DF2 single points on a crystal at several volumes in VASP, 2 runs (1 to 8 atoms): 356 to 1,259 s each on 16 vCPUs (AMD EPYC).", "RPBE single points on a crystal at several volumes in VASP, 2 runs (1 to 8 atoms): 41 to 200 s each on 16 vCPUs (AMD EPYC).", "BEEF-vdW single points on a crystal at several volumes in VASP, 2 runs (1 to 8 atoms): 380 to 592 s each on 16 vCPUs (AMD EPYC).", "r²SCAN+rVV10 single points on a crystal at several volumes in VASP, 2 runs (1 to 8 atoms): 106 to 719 s each on 16 vCPUs (AMD EPYC).", "a search with the learned potential PET-MAD, 5 runs (76 atoms): 60 to 286 s each on 16 vCPUs (AMD EPYC).", "rev-vdW-DF2 relaxation of a slab in VASP, with the learned potential PET-MAD choosing the steps, 8 runs (76 atoms): 430 to 1,554 s each on 16 vCPUs (AMD EPYC, Intel Xeon).", "rev-vdW-DF2 single point on a slab in VASP, with Bader's charges by critic2, 5 runs (76 atoms): 497 to 1,100 s each on 16 vCPUs (AMD EPYC, Intel Xeon).", "RPBE, BEEF-vdW and r²SCAN+rVV10 single points on a slab in VASP, 5 runs (76 atoms): 2,323 to 5,309 s each on 16 vCPUs (AMD EPYC, Intel Xeon).", "rev-vdW-DF2 test for spin in VASP, 5 runs (76 atoms): 1,155 to 4,757 s each on 16 vCPUs (AMD EPYC, Intel Xeon).", "rev-vdW-DF2 relaxation of a molecule, and its single points in four functionals, in VASP, 2 runs (2 to 5 atoms): 132 to 153 s each on 16 vCPUs (AMD EPYC)."]}